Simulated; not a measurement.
{"formula": "Ni14GaAl", "space_group": "P4/mmm", "property": "relaxed structure and formation energy", "method": {"name": "r²SCAN", "program": "dft", "known_error": "On magnetic metals in our tests, it missed measured formation enthalpies by 0.08 eV per atom and volumes by 2% on average. Its competing phases and elements may have used any of our builds. Put on one zero, their energies agreed within 0.13 meV per atom in nine of ten, but about one magnetic run in fifty ended in another state."}, "notes": ["A learned potential took the relaxation's first steps, and DFT finished it. No distortion of lower symmetry was looked for, except any that an order of spins or orbitals brings, so the crystal may be unstable against one.", "The hull is built from a list of measured and predicted phases of these elements, in the same method. Most of those were relaxed by a learned potential and then loosely by DFT, which in a few left the potential's cell as it was.", "In our tests the cohesive energies of 22 transition metals missed by 0.4 eV per atom on average, and a compound carries its elements' errors in proportion.", "The states at the Fermi level are averaged over about 0.1 eV.", "A label such as Ni1 counts that element's sites, in the structure's order.", "The formation energy is relative to ferromagnetic fcc Ni, α-Ga and fcc Al.", "Our list of phases has no other structure of this formula, so none was compared.", "r²SCAN can give a metal moments that are too large, or that the real one lacks, and can choose the wrong order."], "values": {"formation_energy_eV_per_atom": -0.153, "energy_above_hull_meV_per_atom": 23, "cohesive_energy_eV_per_atom": 4.63, "band_gap_eV": 0.0, "states_at_fermi_level_per_eV_per_atom": 1.08, "unenhanced_sommerfeld_coefficient_mJ_per_K2_per_mol_of_atoms": 2.55, "density_g_per_cm3": 8.83, "volume_Å3_per_atom": 10.8, "magnetic_order": "ferromagnetic", "kind_of_order_is_decided_in_this_method": true, "net_moment_μB_per_formula_unit": 8.37, "dimensions_of_bonding": 3, "is_polar": false, "nearest_neighbours_Å": {"Ni–Ni": 2.45, "Ni–Al": 2.48, "Ni–Ga": 2.48}, "neighbours": {"Ni1, Ni2 and Ni4": "12 Ni at 2.45 to 2.48 Å [cuboctahedron]", "Ni3": "2 Ga at 2.48 Å, 2 Al at 2.48 Å and 8 Ni at 2.51 Å [cuboctahedron]", "Ni5": "10 Ni at 2.45 to 2.51 Å, 1 Al at 2.51 Å and 1 Ga at 2.51 Å [cuboctahedron]", "Ga": "12 Ni (4 at 2.48 and 8 at 2.51 Å) [cuboctahedron]", "Al": "12 Ni (4 at 2.48 and 8 at 2.51 Å) [cuboctahedron]"}, "shortest_distances_of_other_pairs_Å": {"Ga–Al": 3.51}, "lowest_mixture_of_other_formulas": [{"formula": "Ni6GaAl", "space_group": "P4/mmm", "share_of_atoms": 0.5, "formation_energy_eV_per_atom": -0.352, "structure_is_from": "the Materials Project"}, {"formula": "Ni", "share_of_atoms": 0.5}], "energy_above_that_mixture_meV_per_atom": 23}, "structure": {"cell": {"a": 4.963, "c": 7.013}, "sites": [["Ni", "1a", 0, 0, 0], ["Ni", "1c", 0.5, 0.5, 0], ["Ni", "2e", 0, 0.5, 0.5], ["Ni", "2f", 0, 0.5, 0], ["Ni", "8r", 0.2504, 0.2504, 0.2446], ["Ga", "1b", 0, 0, 0.5], ["Al", "1d", 0.5, 0.5, 0.5]], "relaxed_in": "r²SCAN", "before_relaxation": {"source": "a calculated one from the Alexandria database", "space_group": "P4/mmm", "cell": {"a": 5.028, "c": 7.047}, "sites": [["Ni", "1a", 0, 0, 0], ["Ni", "1c", 0.5, 0.5, 0], ["Ni", "2e", 0, 0.5, 0.5], ["Ni", "2f", 0, 0.5, 0], ["Ni", "8r", 0.2506, 0.2506, 0.2454], ["Ga", "1b", 0, 0, 0.5], ["Al", "1d", 0.5, 0.5, 0.5]]}}, "notes_on_the_results": {"notes": ["The relaxed crystal is itself among the listed phases, one from Alexandria."]}, "run_times": {"relaxation_and_ground_state": ["The learned potential PET-OMat, first guess at the structure, which DFT may not use (16 atoms): 10 s on 4 vCPUs (AMD EPYC).", "r²SCAN single point, 11 runs (16 atoms): from 9 s (256 k-points, light settings) to 25 s (256 k-points, spin-polarised, light settings) on 4 vCPUs (AMD EPYC), summing to 3.6 min.", "r²SCAN single point, 3 runs (16 atoms): from 15 s (1,200 k-points) to 31 s (256 k-points, spin-polarised, light settings) on 16 vCPUs, summing to 64 s.", "r²SCAN relaxation, 2 runs (16 atoms, 216 k-points): 7 s (6 steps) and 41 s (spin-polarised, 5 steps) on 16 vCPUs.", "r²SCAN single point with band energies (16 atoms, 1,210 k-points, bands at 144 k-points, spin-polarised): 39 s on 16 vCPUs (AMD EPYC).", "Together these used 56 vCPU-minutes."]}}